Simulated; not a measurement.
{"fragment": "SiH2N(CH3)2", "formula": "SiC2H8N", "face": "Mo₃Si(110)", "about": "Part of a network of reactions for the thermal atomic layer deposition of Mo3Si on itself. The slab was cut from the crystal at rev-vdW-DF2's lattice (a = 4.891 Å), and is 6.7 Å thick, with its lowest 44% of atoms held and Si outermost. In rev-vdW-DF2 it had the lowest surface energy of 15 endings of 5 low-index faces that aren't polar, each in its smallest cell, at chemical potentials midway between those of the film's equilibria with its two neighbouring solids. In rev-vdW-DF2's tests of this slab with Cl, CO and an adatom, a finer k-mesh than the energies' moved an energy of adsorption by up to 0.008 eV (0.5%), a wider cell (where the site was the same) by 0.005 eV (0.3%), and more held layers by 0.05 eV (3.1%), where the percentages are of those energies' mean size.", "method": "Plane-wave PAW DFT. rev-vdW-DF2 made the structures and vibrations, from starts that learned potentials proposed, and r²SCAN+rVV10, optB88-vdW and RPBE are single points on those structures. optB88-vdW is close kin to rev-vdW-DF2, so their agreement shows little, and RPBE has no dispersion, so it binds large fragments too weakly. A star marks what is adsorbed. Each fragment is alone in its cell on a clean face, where a film that grows is crowded and rough. Energies are electronic, with no zero-point energy unless they say so. The slab is Mo48Si24, with its lowest 32 atoms held, in a cell of 1.35 nm² by 25 Å, with a dipole correction. Its k-mesh is 2×2 shifted for structures and 3×3 shifted for energies, which are extrapolated from a Gaussian smearing of 0.2 eV. Each energy had a search for lower electronic states. rev-vdW-DF2's also tested for a magnet, and the other methods have spin only where it found one. Free molecules and solids were relaxed in rev-vdW-DF2 too, in cells and meshes of their own, and each method has one cutoff for them and the slab. Atoms count as bonded within 1.22 times the sum of their covalent radii plus 0.1 Å, and hollows of different stacking aren't told apart. Wavenumbers are with the slab held still, so by the reduced mass the stretch of a bond to one of its atoms is too low, by up to about half where that atom is much the lighter.", "search": "The learned potential PET-MAD relaxed 112 starts, which were made by docking it at random sites. It then tried 64 changes to the lowest. Another learned potential relaxed 144 more starts. DFT relaxed 5 of the proposed structures.", "known_errors": ["Against 9 binding energies of H, O and small molecules on Ru, Rh and Ir, derived from measurements, the mean absolute error was 0.33 eV (29% of the mean size) in rev-vdW-DF2, 0.49 (43%) in r²SCAN+rVV10, 0.33 (29%) in optB88-vdW and 0.29 (25%) in RPBE. In rev-vdW-DF2, all of them were too strong. RPBE's error is mostly that of NH₃ and two alkanes, which it binds too weakly or not at all. In rev-vdW-DF2, 7 differences between them of over 0.2 eV (0.61 on average) were 25% off, and 100% had the right sign. So rev-vdW-DF2 missed our pass mark (0.2 eV and 25%, with differences under 50% off and 85% right in sign). Trends between faces are barely tested. No measured case had a halogen, a precursor or a large ligand, or was on Mo or a compound.", "A random 75 early fragments were searched again, about three times as hard and from another seed. In rev-vdW-DF2 that found a state over 0.1 eV lower (3% of a mean formation energy) in 6 of them, by at most 0.8 eV. The larger ones among them had had about 50 to 65 starts on PET-MAD, where later ones have 112."], "first_starts_that_became_something_else_on_PET-MAD": {"SiHN(CH3)2* + H*": 3, "SiN(CH3)2* + 2 H*": 2}, "formation_energy_eV": {"reaction": "2 CH4(g) + NH3(g) + SiH4(g) → SiH2N(CH3)2* + 3.5 H2(g)", "rev-vdW-DF2": -0.31, "r²SCAN+rVV10": -0.18, "optB88-vdW": -0.23, "RPBE": 1.23, "range": "1.54 eV, 316% of their mean size (0.13 eV without RPBE)", "signs": "differ, but only by RPBE's"}, "in_rev-vdW-DF2": {"bonded": "N to 1 Si; Si to 2 Mo and 2 Si; H to 1 Mo", "bonds_to_the_slab_Å": {"N5–Si(s)": [1.96], "Si10–Mo(s)": [2.48, 2.66], "Si10–Si(s)": [2.58, 2.75], "H12–Mo(s)": [1.85]}, "own_bonds_Å": {"C1–N5": 1.48, "N5–C6": 1.48, "N5–Si10": 1.92, "Si10–H11": 1.5, "Si10–H12": 1.69}, "bader_charge_e": -0.51, "bader_charges_e": {"C1": 0.29, "N5": -1.49, "C6": 0.28, "Si10": 1.46}, "work_function_eV": {"clean": 4.7, "with_it": 4.1}, "d_band_centre_of_the_bonded_atoms_when_clean_eV": -0.28, "largest_move_of_a_slab_atom_Å": 0.15, "poses_and_their_eV_above_it_on_the_structures_mesh": [["N to 1 Si; Si to 2 Mo and 2 Si; H to 1 Mo", 0.0], ["N to 1 Si; Si to 1 Mo and 1 Si", 0.27], ["N to 1 Si; Si to 3 Mo and 2 Si; H to 1 Mo", 0.29], ["Si to 2 Mo and 2 Si; H to 1 Mo (×2)", 0.34], ["N to 1 Mo; Si to 2 Mo and 1 Si; H to 1 Mo", 0.43]], "structure_Å": "C1 0.00 0.00 2.74; H2 0.01 -1.10 2.74; H3 -0.05 0.36 3.79; H4 0.93 0.37 2.28; N5 -1.17 0.50 1.99; C6 -2.42 -0.03 2.58; H7 -2.48 0.25 3.64; H8 -2.44 -1.13 2.49; H9 -3.28 0.38 2.04; Si10 -1.30 2.37 1.56; H11 -1.34 3.03 2.91; H12 0.38 2.46 1.40; Si(s) -1.05 0.30 0.04; Mo(s) -2.62 2.36 -0.54; Mo(s) 0.45 2.57 -0.44; Si(s) -1.13 4.61 -0.02"}, "run_times": ["a search for a fragment's poses with the learned potential PET-MAD (84 atoms): 786 s on 16 vCPUs (Intel Xeon).", "relaxations with a learned potential, and not DFT (84 atoms): 21 s on one shared H100.", "rev-vdW-DF2 relaxation of a slab, 6 runs (72 to 84 atoms): 31 to 259 s each on 16 vCPUs (AMD EPYC, Intel Xeon).", "rev-vdW-DF2 single point on a slab, with a search for lower electronic states, 3 runs (72 to 84 atoms): 15 to 381 s each on 16 vCPUs (AMD EPYC, Intel Xeon).", "r²SCAN+rVV10 single point on a slab, with a search for lower electronic states, 2 runs (72 to 84 atoms): 108 to 150 s each on 16 vCPUs (AMD EPYC).", "optB88-vdW single point on a slab, with a search for lower electronic states, 2 runs (72 to 84 atoms): 43 to 97 s each on 16 vCPUs (AMD EPYC).", "RPBE single point on a slab, with a search for lower electronic states, 2 runs (72 to 84 atoms): 35 to 72 s each on 16 vCPUs (AMD EPYC, Intel Xeon).", "rev-vdW-DF2 force constants of an adsorbate by finite differences in the DFT code, 2 runs (84 atoms): 568 to 1,396 s each on 16 vCPUs (AMD EPYC, Intel Xeon)."]}